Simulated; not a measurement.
{"series": "The hops that limit the travel of guests between the sites in zinc-blende InP, at the charge +1", "what_changes": "the guest", "about": "These values are gathered from the members' own records, and the series may have further members that aren't given here. A pair of members is compared in the methods that have both. The methods disagree on it if two put it in opposite orders, each by more than any stated margin, and it's otherwise too close to tell if one is within that margin. Signs are counted likewise. A percentage is null where the mean size is within the margin. Agreement between methods doesn't show that they're right.", "quantities": [{"quantity": "the migration volume, in Å³", "methods_and_checks": ["Plane-wave PAW DFT, from supercells' stresses, with each method on its own lattice. This kind missed its check against measurements. The main methods missed five measured migration volumes, all small, by 93% of their mean size on average. Only one was in a host with a gap, germanium, where r²SCAN has the right sign but over twice the size. No saddle's anisotropy was checked. A migration volume can depend on the supercell's size, mostly in oxides and Ge. In r²SCAN a larger supercell changed 13 of 77 migration volumes by over 10% and 0.5 Å³, with a median of 19% among those. Ten of them were among the 32 in oxides, and two among the five in Ge."], "members": [{"member": "an interstitial Al", "r²SCAN": -5.0, "HSE06": -4.9, "PBEsol": -5.8}, {"member": "an interstitial Au", "r²SCAN": -1.9, "HSE06": -2.4, "PBEsol": -2.5}, {"member": "an interstitial B", "r²SCAN": -9.9, "HSE06": -10.3, "PBEsol": -3.2}, {"member": "an interstitial Cl", "note": "The atom that moves most is In.", "r²SCAN": 3.2, "HSE06": 3.0, "PBEsol": 3.3}, {"member": "an interstitial Cr", "r²SCAN": -0.5, "HSE06": -0.7, "PBEsol": -0.5}, {"member": "an interstitial Cu", "r²SCAN": -1.8, "DD-r²SCAN": -1.2}, {"member": "an interstitial Ga", "r²SCAN": 2.7, "HSE06": 2.6, "PBEsol": 2.2}, {"member": "an interstitial H", "r²SCAN": -9.3, "HSE06": -9.5, "PBEsol": -9.4}, {"member": "an interstitial K", "r²SCAN": 6.4, "HSE06": 6.5, "PBEsol": 6.2}, {"member": "an interstitial Li", "r²SCAN": 1.3, "HSE06": 1.2, "PBEsol": 1.4}, {"member": "an interstitial N", "note": "By the search, a change of spin on the way could lower the barrier.", "r²SCAN": -2.4, "HSE06": -2.1, "PBEsol": -2.0}, {"member": "an interstitial Na", "r²SCAN": 3.0, "HSE06": 3.0, "PBEsol": 2.8}, {"member": "an interstitial Pt", "r²SCAN": -2.2, "HSE06": -2.5, "DD-r²SCAN": -2.4}, {"member": "an interstitial Sb", "note": "The atom that moves most is P. In its lowest form the added Sb has taken a site of P, and the lattice nearby has made room for the P that it ousted.", "r²SCAN": -2.8, "HSE06": -3.3, "PBEsol": -3.9}], "agreement": {"margin": 0.7, "all methods": {"on_each_member's_sign": {"agree": 13, "disagree": 0, "too_close_to_tell": 1}, "on_each_pair's_order": {"agree": 66, "disagree": 2, "too_close_to_tell": 11}}, "HSE06 against r²SCAN": {"on_each_member's_sign": {"agree": 12, "disagree": 0, "too_close_to_tell": 1}, "on_each_pair's_order": {"agree": 69, "disagree": 0, "too_close_to_tell": 9}, "mean_difference": -0.154, "mean_absolute_difference_as_percent_of_the_mean_size": 5.9, "mean_absolute_difference_in_changes_between_members_as_percent_of_their_mean_size": 5.0}, "PBEsol against r²SCAN": {"on_each_member's_sign": {"agree": 11, "disagree": 0, "too_close_to_tell": 1}, "on_each_pair's_order": {"agree": 57, "disagree": 1, "too_close_to_tell": 8}, "mean_difference": 0.317, "mean_absolute_difference_as_percent_of_the_mean_size": 22.3, "mean_absolute_difference_in_changes_between_members_as_percent_of_their_mean_size": 27.1}, "DD-r²SCAN against r²SCAN": {"on_each_member's_sign": {"agree": 2, "disagree": 0}, "on_each_pair's_order": {"agree": 0, "disagree": 0, "too_close_to_tell": 1}, "mean_difference": 0.2, "mean_absolute_difference_as_percent_of_the_mean_size": 20.0, "mean_absolute_difference_in_changes_between_members_as_percent_of_their_mean_size": null}}}]}